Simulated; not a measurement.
{"formula": "Ba4Mn3HfO12", "space_group": "R-3m", "property": "orbital make-up of the electronic states", "method": {"name": "r²SCAN+U (U = 1.7 eV on Mn), with Löwdin's projections of the states", "program": "our DFT code", "known_error": "In our tests on eleven compounds of Cr to Ni, VASP's U, which acts on other orbitals than our DFT code's, gave the d states 1 to 9 points more of the valence edge, in one made the lowest empty state another band's, and moved the d states' centre up by up to 0.4 eV and the anion's p down by up to 0.6 in the five where those were compared, while another choice of orbitals often changes a share by 10 to 60% of itself."}, "notes": ["Our DFT code projects the states on free atoms' orbitals, made orthogonal by Löwdin's method, and our own script averages over energy, so counts and shares are approximate.", "A shell's centre is the mean energy of the middle 80% of its filled states, over all its element's atoms, and its marks are the means around their 10% and 90% points. Its count includes its share of the bonds, so a formally empty shell has one too.", "What a shell has below the lowest energy that is counted, as in the 2s bands of N, O and F, is left out, so its count can be short.", "Energies are from the valence-band top, and states are counted down to −12 eV, or −17 for Ba 5p. A shell may have gaps between its marks, so its centre is a mean and needn't be a level. Weight in a distant band can pull a mark far out, and the centre too.", "The U lowers the filled states of the shell that it acts on and raises the empty ones, so these figures depend on its size.", "The shares of the highest filled and the lowest empty state are means over any states that are degenerate with them. Those within 0.3 eV can differ, since a flatter band nearby can outweigh that state.", "The rest of the states lies in shells that aren't named, such as most elements' outer s, or in no orbital, as between the atoms. Most metals' empty p shells aren't projected on, so their neighbours' counts and shares take in part of that weight.", "The empty d shell of Ba is projected on for the shares, and not for the counts.", "The d shell of Ba is wide enough to take in part of the neighbours' states, so its weight in the filled states can be too high.", "These states are calculated without spin–orbit coupling, which would split Ba 5p and Hf 5d.", "The remaining notes are on the crystal's structure and ground state.", "In our tests on oxides, the gap in r²SCAN with a U missed measured ones by 0.5 eV on average, and was about as often too wide as too narrow.", "r²SCAN+U can choose the wrong magnetic order, or give one to a crystal that really has none."], "values": {"filled_shells": {"Ba 5p": {"electrons_per_atom": 5.9, "centre_eV": -10.45, "lower_mark_eV": -10.8, "upper_mark_eV": -9.2}, "Mn 3d": {"electrons_per_atom": 4.8, "centre_eV": -3.62, "lower_mark_eV": -5.1, "upper_mark_eV": -0.9}, "Hf 5d": {"electrons_per_atom": 1.9, "centre_eV": -3.01, "lower_mark_eV": -5.7, "upper_mark_eV": -1.3}, "O 2p": {"electrons_per_atom": 5.1, "centre_eV": -2.08, "lower_mark_eV": -4.4, "upper_mark_eV": -0.4}}, "shares_within_0.3_eV_of_the_valence_band_top_percent": {"O 2p": 92, "Mn 3d": 5, "Ba 5d": 1, "the rest": 2}, "shares_within_0.3_eV_of_the_conduction_band_bottom_percent": {"Mn 3d": 54, "O 2p": 35, "Ba 5d": 3, "Hf 5d": 2, "the rest": 7}, "shares_of_the_highest_filled_state_percent": {"O 2p": 99, "the rest": 1}, "shares_of_the_lowest_empty_state_percent": {"Mn 3d": 58, "O 2p": 32, "Ba 5d": 3, "the rest": 8}}, "structure": {"cell": {"a": 5.732, "c": 28.128}, "sites": [["Ba", "6c", 0, 0, 0.2145], ["Ba", "6c", 0, 0, 0.3708], ["Mn", "3a", 0, 0, 0], ["Mn", "6c", 0, 0, 0.0889], ["Hf", "3b", 0, 0, 0.5], ["O", "18h", 0.1466, 0.8534, 0.9568], ["O", "18h", 0.1614, 0.8386, 0.1247]], "relaxed_in": "r²SCAN+U (U = 1.7 eV on Mn)", "starting_structure": "a guess, made by putting other elements into another crystal's structure, and relaxing or resizing it with learned potentials"}, "ground_state": {"method": "r²SCAN+U", "program": "our DFT code", "energy_above_hull_meV_per_atom": 0, "magnetic_order": "antiferromagnetic"}, "notes_on_the_results": {"notes": ["The highest energy at which Ba 5p holds most of the states is −10.12 eV, with no empty range between that and the next filled states."]}, "run_times": {"this_property": ["Our DFT code, r²SCAN+U single point with density of states, 2 runs (40 atoms, 5×5×5 k-mesh, 11×11×11 k-mesh for the density of states, spin-polarised): 5.4 to 6.9 min each on 16 vCPUs (AMD EPYC).", "Of these, the runs added for the analysis of the shells (methods run: r²SCAN+U) used 86 vCPU-minutes.", "Of these, the runs added for the analysis of the band edges (methods run: r²SCAN+U) used 1.8 vCPU-hours.", "A calculation may also rest on runs that weren't added for it."]}}